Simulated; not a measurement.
{"formula": "Ta2O5", "space_group": "C2/m", "property": "Bader charges", "method": {"name": "r²SCAN, with Bader's analysis of the density", "program": "our DFT code", "known_error": "In our tests on over 100 crystals, our DFT code's and VASP's mean charges of an element differed by 0.01 e in the median, and by about 0.3 e at most, in perchlorates, where our DFT code's match a calculation with all the electrons."}, "notes": ["A Bader charge is not an oxidation state: in a salt it's usually smaller, and in an alloy it also counts how the atoms share the space.", "Our own script averages the atoms' charges, and gives any maximum of the density on a bond between two like atoms of a non-metal or metalloid to those atoms.", "The values leave out spin–orbit coupling.", "The remaining notes are on the crystal's structure and ground state.", "In a wide-gap oxide of Ti, V, Nb, Ta, Mo or W, the gap in r²SCAN is typically 0 to 15% below the measured edge of absorption, by our tests."], "caution": "The crystal's structure or ground state is in some doubt; see the notes after the results.", "structure": {"cell": {"a": 8.446, "b": 6.765, "c": 5.602, "beta": 130}, "sites": [["Ta", "4i", 0.2798, 0, 0.379], ["O", "2a", 0, 0, 0], ["O", "4f", 0.25, 0.25, 0.5], ["O", "4i", 0.4109, 0, 0.2143]], "relaxed_in": "r²SCAN", "starting_structure": "a calculated one from the Alexandria database"}, "values": {"mean_charges_e": {"Ta": 2.98, "O": -1.19}, "mean_basin_volumes_Å3": {"Ta": 10.9, "O": 19.0}}, "ground_state": {"method": "r²SCAN", "program": "our DFT code", "energy_above_hull_meV_per_atom": 152, "magnetic_order": "none"}, "notes_on_the_results": {"notes": ["The basins leave out 5% of the cell, where the density is under 0.001 electrons per bohr³.", "The remaining notes are on the crystal's structure and ground state.", "The crystal lies 152 meV per atom above another structure of this formula, one built by analogy with a form of Nb₂O₅, in space group C2/c."]}, "run_times": {"this_property": ["Our DFT code, r²SCAN single point with Bader charges (7 atoms, 7×7×7 k-mesh): 15 s on 4 vCPUs (AMD EPYC)."]}}